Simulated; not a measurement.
{"formula": "RbCrCl3", "space_group": "P-1", "property": "altermagnetism and spin splitting", "method": {"name": "r²SCAN+U+rVV10 (U = 1 eV on Cr)", "program": "dft", "known_error": "Its classing of a given order agreed with a second analysis for all 137 antiferromagnets in our tests, so it is as sure as the calculated order and structure."}, "notes": ["In the calculated order, spins are opposed in all of the Cr1–Cr2 pairs at 3.10 Å. An element's sites are numbered as they come in the structure. The real crystal's pattern can be another.", "The remaining notes are on the crystal's structure and ground state.", "In our tests on five chlorides and bromides, the gap in r²SCAN with a U was up to 1.5 eV too narrow.", "r²SCAN+U+rVV10 can choose the wrong magnetic order, or give one to a crystal that really has none.", "With a U, an order of the d orbitals can distort a crystal far more than it really does."], "structure": {"cell": {"a": 6.209, "b": 6.907, "c": 6.92, "alpha": 61.02, "beta": 89.94, "gamma": 87.79}, "sites": [["Rb", "2i", 0.246, 0.6665, 0.6636], ["Cr", "1a", 0, 0, 0], ["Cr", "1d", 0.5, 0, 0], ["Cl", "2i", 0.1975, 0.165, 0.6652], ["Cl", "2i", 0.2419, 0.1585, 0.1563], ["Cl", "2i", 0.3103, 0.6648, 0.1636]], "relaxed_in": "r²SCAN+U+rVV10 (U = 1 eV on Cr)", "starting_structure": "a calculated one from the Materials Project"}, "values": {"is_altermagnet": false, "largest_spin_moment_within_a_sphere_μB": 3.42}, "ground_state": {"method": "r²SCAN+U+rVV10", "program": "dft", "energy_above_hull_meV_per_atom": 0, "magnetic_order": "antiferromagnetic"}, "notes_on_the_results": {"notes": ["It isn't an altermagnet, since a translation takes one spin's atoms to the other's, which makes the two spins' bands the same at every k-point. None of the orders that were searched is one.", "The remaining notes are on the crystal's structure and ground state.", "The crystal's relaxation began in space group C2/m with 10 atoms in the primitive cell, and didn't keep that symmetry."]}}